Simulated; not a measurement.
{"formula": "Mn3O2(BO3)", "space_group": "Pbam", "property": "surface energy and band edges", "of": {"face": "(1 2 0)", "terminations": ["O, with O at 0.15 Å, O at 0.30 Å and O at 0.64 Å beneath it as cut", "O, with O at 0.55 Å and O at 0.74 Å beneath it as cut"]}, "method": {"name": "r²SCAN+U (U = 1.7 eV on Mn) on a slab", "program": "dft"}, "notes": ["The cut parts a slightly buckled plane of atoms, and a face that ends in the whole plane can have very different values.", "The cut breaks 18.7 Mn–O (2.04 to 2.25 Å) and 1.4 B–O (1.39 Å) bonds per nm², for the two new faces together.", "The slab's two sides differ, so its energy and stress are their means, and any pair of numbers is in the order of the terminations.", "With a U, the d or f electrons at a face may have several states, and no other was sought.", "The slab is bare and stoichiometric. A learned potential (PET-OMat) chose its cut.", "The remaining notes are on the crystal's structure and ground state.", "In our tests on oxides of divalent Mn or Ni, the gap in r²SCAN with a U was mostly too narrow, by up to 1.8 eV.", "r²SCAN+U can choose the wrong magnetic order, or give one to a crystal that really has none."], "caution": "Some of these results are doubtful; see the notes after them.", "structure": {"cell": {"a": 9.496, "b": 12.916, "c": 3.029}, "sites": [["Mn", "2a", 0, 0, 0], ["Mn", "2d", 0, 0.5, 0.5], ["Mn", "4g", 0.2446, 0.386, 0], ["Mn", "4h", 0.0037, 0.2263, 0.5], ["B", "4g", 0.2261, 0.6386, 0], ["O", "4g", 0.1275, 0.1392, 0], ["O", "4g", 0.153, 0.7314, 0], ["O", "4g", 0.1536, 0.5465, 0], ["O", "4h", 0.1192, 0.359, 0.5], ["O", "4h", 0.121, 0.9199, 0.5]], "relaxed_in": "r²SCAN+U (U = 1.7 eV on Mn)", "starting_structure": "a measured one from the Crystallography Open Database", "slab": {"atoms": 216, "thickness_A": 16.0, "surface_cell": {"a": 6.06, "b": 22.97, "gamma": 90.0}}}, "values": {"mean_surface_energy_J_per_m2": null, "ionisation_energy_eV": null, "electron_affinity_eV": null}, "ground_state": {"method": "r²SCAN+U", "program": "dft", "energy_above_hull_meV_per_atom": 0, "magnetic_order": "antiferromagnetic"}, "notes_on_the_results": {"notes": ["As cut, the slab has an electric field inside, from a polar cut or from charge that passes between its sides, and it wasn't relaxed. Another termination of this face needn't have one. Such a field tilts a slab's levels, and makes its energy depend on its thickness. So its figures are unreliable, and none is given as a value.", "The remaining notes are on the crystal's structure and ground state.", "Its volume ends 6% larger than in the measured structure from which it began, which is beyond the usual error.", "In its magnetic order, a distortion shifts atoms by up to 0.06 Å, which is averaged out in the structure that is given."], "on_the_method": {"known_error": "None applies, since it gives no value."}}, "run_times": {"this_property": ["The learned potential PET-OMat, first guess at the structure, which DFT may not use (72 atoms): 15 s on 4 vCPUs (Intel Xeon).", "The learned potential PET-OMat, screening and relaxations of candidate slabs, 7 runs: from 12 s (at most 96 atoms) to 18 min (at most 200 atoms, 4 faces) on 16 vCPUs (AMD EPYC), summing to 45 min.", "r²SCAN+U single point, 16 runs (spin-polarised): from 75 s (72 atoms, 45 k-points) to 41 min (216 atoms, 10 k-points, cell with vacuum) on 16 vCPUs (AMD EPYC), summing to 2.7 h.", "r²SCAN+U single point, 6 runs (216 atoms, spin-polarised, cell with vacuum): from 19 min (27 k-points) to 43 min (36 k-points) on 32 vCPUs (AMD EPYC), summing to 3.3 h.", "r²SCAN+U relaxation in a fixed cell, 8 runs (spin-polarised): from 4.9 min (72 atoms, 12 k-points, cell with vacuum, 11 steps) to 30 min (144 atoms, 6 k-points, cell with vacuum, 29 steps) on 16 vCPUs (AMD EPYC), summing to 93 min.", "r²SCAN+U relaxation in a fixed cell, 4 runs (spin-polarised): from 9.9 min (144 atoms, 12 k-points, cell with vacuum, 7 steps) to 55 min (216 atoms, 12 k-points, cell with vacuum, 17 steps) on 32 vCPUs, summing to 96 min.", "r²SCAN+U single point with band energies, 3 runs (spin-polarised): from 54 s (72 atoms, 18 k-points, bands at 1 k-point) to 21 min (216 atoms, 9 k-points, bands at 14 k-points, cell with vacuum) on 16 vCPUs (AMD EPYC), summing to 23 min.", "HSE06 single point with band energies (72 atoms, 6 k-points, bands at 2 k-points, spin-polarised): 2.4 min on 32 vCPUs (AMD EPYC).", "Together these used 243 vCPU-hours.", "These runs were for 6 cuts of its faces together."]}}